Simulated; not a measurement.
{"formula": "CuHPO3·2H2O", "space_group": "P2_12_12_1", "property": "magnetic ground state among collinear orders", "method": {"name": "r²SCAN", "program": "dft", "known_error": "On insulators without a U in our tests, it told rightly whether a magnet has a net moment or is an antiferromagnet in 124 of 135, missed measured ordered moments by 0.4 μB on average, and gave an order to 9 of 22 that really have none. Its competing phases and elements may have used any of our builds. Put on one zero, their energies agreed within 0.13 meV per atom in nine of ten, but about one magnetic run in fifty ended in another state."}, "notes": ["The moments are spins alone, and a site's is that within a sphere whose radius is about 0.4 of its atom's shortest bond.", "A label such as O1 counts that element's sites, in the structure's order.", "r²SCAN binds monovalent Cu in oxides too weakly against divalent Cu and the metal, by about 0.1 eV for each Cu atom in our test against measurement. So it makes Cu₂O unstable against CuO and Cu, though the real one is stable."], "caution": "Some of these results are doubtful; see the notes after them.", "structure": {"cell": {"a": 6.651, "b": 7.34, "c": 8.958}, "sites": [["Cu", "4a", 0.2306, 0.031, 0.4041], ["H", "4a", 0.0167, 0.4422, 0.3422], ["H", "4a", 0.062, 0.6449, 0.3245], ["H", "4a", 0.139, 0.692, 0.6133], ["H", "4a", 0.1208, 0.3128, 0.5591], ["H", "4a", 0.1862, 0.6321, 0.9635], ["P", "4a", 0.0111, 0.3175, 0.8523], ["O", "4a", 0.0012, 0.9722, 0.5327], ["O", "4a", 0.023, 0.8863, 0.8079], ["O", "4a", 0.0471, 0.056, 0.1862], ["O", "4a", 0.193, 0.2888, 0.4635], ["O", "4a", 0.2165, 0.2233, 0.8578]], "relaxed_in": "r²SCAN", "starting_structure": "a measured one from the Crystallography Open Database"}, "values": {"magnetic_order": "antiferromagnetic", "kind_of_order_is_decided_in_this_method": true, "net_moment_μB_per_formula_unit": 0.0, "site_moments_μB": {"Cu": [0.73, -0.73], "O1": [0.04, -0.04], "O2": [0.05, -0.05], "O5": [0.04, -0.04]}, "list_of_orders": [{"order": "the ground state's order (spins opposed in none of the Cu–Cu pairs at 4.51 Å and all at 4.93 Å)", "energy_meV_per_magnetic_atom": -11.1}, {"order": "spins opposed in half of the Cu–Cu pairs at 4.51 Å and half at 4.93 Å", "energy_meV_per_magnetic_atom": -8.8}, {"order": "spins opposed in half of the Cu–Cu pairs at 4.51 Å and none at 4.93 Å", "energy_meV_per_magnetic_atom": -8.4}, {"order": "spins opposed in all of the Cu–Cu pairs at 4.51 Å and all at 4.93 Å", "energy_meV_per_magnetic_atom": -7.4}, {"order": "parallel spins", "energy_meV_per_magnetic_atom": 0}]}, "ground_state": {"method": "r²SCAN", "program": "dft", "energy_above_hull_meV_per_atom": 114}, "notes_on_the_results": {"notes": ["By their coarse meshes of k-points, the list's energies can be several meV off.", "Spins are parallel out to 4.51 Å, and opposed in all of the Cu–Cu pairs at 4.93 Å and in all at 5.52 Å. The spins form alternating (010) layers, 3.7 Å apart.", "This is the lowest state found from 13 collinear starts. The list's distances and energies, per Cu, are from rougher runs with fewer k-points, on the structure relaxed from parallel spins. With the full k-points, and relaxed only where that promised a gain, this state lies 11.1 meV per Cu below parallel spins. Relaxing this order promised next to no gain, so its structure is the one to which the parallel start relaxed. The list leaves out further states, from −6.7 up.", "Without a U, the gap in r²SCAN of a compound with moments on an open d shell can be several times too narrow."]}}